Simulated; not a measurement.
{"formula": "Mn4CrF10", "space_group": "R-3m", "property": "band gap and magnetic moments under pressure", "method": {"name": "r²SCAN+U (U = 1.7 eV on Mn and 1 eV on Cr), from cells of slightly less and more volume with the shape and atoms relaxed, at 0 K", "program": "dft", "known_error": "In our tests of r²SCAN on nine mostly stiff crystals without moments, the gap's dE/d ln V was on average 1.0 eV from the measured one and its dE/dP 7 meV per GPa, though a soft crystal's error per GPa can be many times that, and those tests say nothing of a magnet's slopes."}, "notes": ["The remaining notes are on the crystal's structure and ground state.", "In our tests on five chlorides and bromides, the gap in r²SCAN with a U was up to 1.5 eV too narrow. We have tested no fluoride, whose gap may be several eV too narrow.", "r²SCAN+U can choose the wrong magnetic order, or give one to a crystal that really has none."], "caution": "Some of these results are doubtful; see the notes after them.", "values": {"gap_slope_with_pressure_meV_per_GPa": 0.7, "gap_slope_with_log_volume_eV": -0.08, "least_direct_gap_slope_with_log_volume_eV": -0.13, "log_moment_slope_with_log_volume": 0.05, "hydrostatic_bulk_modulus_GPa": 110}, "structure": {"cell": {"a": 3.746, "c": 42.846}, "sites": [["Mn", "6c", 0, 0, 0.2004], ["Mn", "6c", 0, 0, 0.3987], ["Cr", "3a", 0, 0, 0], ["F", "6c", 0, 0, 0.0479], ["F", "6c", 0, 0, 0.1495], ["F", "6c", 0, 0, 0.2514], ["F", "6c", 0, 0, 0.3496], ["F", "6c", 0, 0, 0.4496]], "relaxed_in": "r²SCAN+U (U = 1.7 eV on Mn and 1 eV on Cr)", "starting_structure": "a calculated one from the Alexandria database"}, "ground_state": {"method": "r²SCAN+U", "program": "dft", "energy_above_hull_meV_per_atom": 62, "band_gap_eV": 1.5, "magnetic_order": "antiferromagnetic"}, "notes_on_the_results": {"notes": ["With 2% less and more volume (steps of 0.02 in ln V), and the shape and atoms relaxed, in the same magnetic order, the pressure changes by +2.31 and −2.08 GPa, which is a bulk modulus of 110 GPa. Each 1% of volume changes a by 0.40% and c by 0.20%.", "The r²SCAN+U gap changes by +2 meV when squeezed and by −1 meV when stretched, so dE/d ln V is −0.08 eV and dE/dP is 0.7 meV per GPa.", "The least direct gap changes by +3 meV when squeezed and by −2 meV when stretched, so its dE/d ln V is −0.13 eV and its dE/dP is 1.1 meV per GPa.", "The integral of the spin density's size, which is 1.57 μB per atom, changes by −0.11% when squeezed and by +0.10% when stretched, so d ln m/d ln V is 0.05.", "Its elastic constants didn't settle whether the structure is mechanically stable, and these results are for it with its symmetry kept.", "A slope of under 1 eV in the volume is within the method's error, so even its sign is unsure.", "The remaining notes are on the crystal's structure and ground state.", "The lowest calculated mixture of competing phases rests on the fitted energy of Cr, with which that metal's compounds are usually off by 0.1 eV for each of its atoms, and seldom by over 0.3. Alloys and other metal-rich compounds of Cr are left out in r²SCAN+U, and one of them might lower the mixture.", "In its magnetic order, a distortion strains the crystal by up to 0.5% and shifts atoms by up to 0.01 Å, which is averaged out in the structure that is given."]}, "run_times": {"this_property": ["r²SCAN+U relaxation in a fixed cell, 9 runs (30 atoms, 120 k-points, spin-polarised): from 28 s (2 steps) to 58 s (4 steps) on 16 vCPUs (AMD EPYC), summing to 5.9 min.", "r²SCAN+U single point with band energies, 3 runs (30 atoms, 120 k-points, bands at 31 k-points, spin-polarised): 27 to 34 s each on 16 vCPUs (AMD EPYC), summing to 89 s.", "Together these used 2.0 vCPU-hours."]}}